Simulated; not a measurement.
{"formula": "CoRuSe4", "space_group": "P2_1/c", "property": "electric field gradients and quadrupole couplings", "method": {"name": "r²SCAN", "program": "dft", "known_error": "In our tests on 74 crystals, none a known magnet or with a U, 83 quadrupole couplings lay typically 10% from the measured ones, but small ones can be far off, and in four salts with nearly degenerate d orbitals Fe's Mössbauer splittings were mostly 1.6 to 3 times too large."}, "notes": ["The gradients are for atoms at rest. Vzz is the tensor's principal value of largest size. A coupling is the size of eQVzz/h, for the isotope's tabulated quadrupole moment Q (Stone, IAEA, INDC(NDS)-0833, 2021). A site's number counts its element's sites in the structure's order.", "The gradients are those of the magnetic state, whose order, uneven filling of the orbitals or slight distortion can give a site a gradient or an asymmetry that the structure's symmetry forbids. Where it makes a site's atoms differ, the largest is given. An NQR line leaves out the hyperfine field of that order, which would split it.", "The remaining notes are on the crystal's structure and ground state.", "Without a U, r²SCAN can turn an insulating sulfide or selenide with moments into a metal, as r²SCAN did GaV₄S₈ in our tests, though most such metals had no gap in HSE06 either.", "r²SCAN can give a metal moments that are too large, or that the real one lacks, and can choose the wrong order."], "caution": "Some of these results are doubtful; see the notes after them.", "values": {"sites": {"Co": {"Vzz_1e21_V_per_m2": -2.97, "asymmetry": 0.2, "Vzz_axis": "at 68° to its shortest bond (to Se)", "isotope": "59Co", "quadrupole_coupling_size_MHz": 30.2, "highest_NQR_line_MHz": 6.44}, "Ru": {"Vzz_1e21_V_per_m2": -4.07, "asymmetry": 0.57, "isotope": "101Ru", "quadrupole_coupling_size_MHz": 45.2, "highest_NQR_line_MHz": 12.8}, "Se1": {"Vzz_1e21_V_per_m2": 33.1, "asymmetry": 0.06}, "Se2": {"Vzz_1e21_V_per_m2": 30.3, "asymmetry": 0.07}}}, "structure": {"cell": {"a": 5.91, "b": 5.949, "c": 5.965, "beta": 90.54}, "sites": [["Co", "2a", 0, 0, 0], ["Ru", "2d", 0.5, 0, 0.5], ["Se", "4e", 0.1171, 0.1204, 0.617], ["Se", "4e", 0.3786, 0.6184, 0.6184]], "relaxed_in": "r²SCAN", "starting_structure": "a calculated one, made by putting other elements into a structure from the Materials Project or the Crystallography Open Database and relaxing it with the learned potential PET-OMat"}, "ground_state": {"method": "r²SCAN", "program": "dft", "energy_above_hull_meV_per_atom": 22, "magnetic_order": "ferromagnetic"}, "notes_on_the_results": {"notes": ["By Löwdin's projections, Co's d orbitals hold 7.85 electrons, and dxy + dx²−y² − (dxz + dyz)/2 − dz² is −0.13, with z along the axis of Vzz. These counts move charge from anions to cations, so they compare only between sites with like neighbours, and to about 0.03 electron. A positive imbalance makes Vzz more positive, but uneven p orbitals, which aren't counted, often outweigh it.", "At Ru, Se1 and Se2, a coarser mesh of k-points may change the gradient by up to a quarter, or by 0.04 × 10²¹ V/m² where it is small."]}, "run_times": {"this_property": ["r²SCAN single point with electric field gradients, 2 runs (12 atoms, spin-polarised): 88 s (432 k-points) and 2.5 min (896 k-points) on 16 vCPUs (AMD EPYC).", "r²SCAN single point (12 atoms, 432 k-points, spin-polarised): 64 s on 16 vCPUs (AMD EPYC).", "Together these used 80 vCPU-minutes."]}}